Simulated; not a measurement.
{"formula": "Li2Mg3GeSi", "space_group": "R3m", "property": "spin–orbit splittings at the band edges", "method": {"name": "r²SCAN with spin–orbit coupling", "program": "dft", "known_error": "In our tests on 11 semiconductors with no atom heavier than tellurium, r²SCAN's split-off energies were typically 5% under the measured ones (in Carrier and Wei, arXiv:cond-mat/0403409), while its gaps are usually too narrow, and its spin splittings have had only one test against measurement (Sakano et al., arXiv:1205.3005)."}, "notes": ["The bands, and so the gap, were made self-consistent with spin–orbit coupling, with no atom moved.", "Coordinates of k are in the reciprocal axes of the conventional cell."], "caution": "The crystal's structure or ground state is in some doubt; see the notes after the results.", "structure": {"cell": {"a": 4.494, "c": 22.138}, "sites": [["Li", "3a", 0, 0, 0], ["Li", "3a", 0, 0, 0.3774], ["Mg", "3a", 0, 0, 0.1195], ["Mg", "3a", 0, 0, 0.6167], ["Mg", "3a", 0, 0, 0.8622], ["Ge", "3a", 0, 0, 0.2453], ["Si", "3a", 0, 0, 0.7397]], "relaxed_in": "r²SCAN", "starting_structure": "a calculated one, made by putting other elements into a structure from the Materials Project or the Crystallography Open Database and relaxing it with the learned potential PET-OMat"}, "values": {"r²SCAN_gap_without_the_coupling_eV": 0.25, "r²SCAN_gap_with_the_coupling_eV": 0.22, "valence_top_at": "Γ", "conduction_bottom_at": "zone-boundary point k = (0, 0.5, 1)", "valence_split_off_energy_eV": 0.07, "valence_spin_splitting_meV": 0, "valence_spin_splitting_coefficient_α_eV_Å": "under 0.05", "conduction_spin_splitting_meV": 0, "conduction_spin_splitting_coefficient_α_eV_Å": "under 0.05"}, "ground_state": {"method": "r²SCAN", "program": "dft", "energy_above_hull_meV_per_atom": 13, "magnetic_order": "none"}, "notes_on_the_results": {"notes": ["Without the coupling, the valence edge at Γ has three levels within 97 meV. With it, the second pair of levels there lies 29 meV lower than the first, and the third 133 meV lower. That fits one threefold level which the crystal field has split, with a split-off energy of 70 meV, though the levels' orbitals weren't examined.", "Without the coupling, the conduction edge isn't a threefold level that lies clear of the other bands, so it gets no split-off energy.", "Spins at the valence edge: the band's two branches lie within 1 meV of each other. Near Γ they have no splitting that is linear in k, or one with a coefficient under 0.05 eV Å.", "Spins at the conduction edge: the band's two branches lie within 1 meV of each other. Near the zone-boundary point k = (0, 0.5, 1) they have no splitting that is linear in k, or one with a coefficient under 0.05 eV Å. The fit gives about 0.013, which is too small to be resolved here.", "The remaining notes are on the crystal's structure and ground state.", "In r²SCAN, a gap as narrow as this crystal's is often half the real one, or less."]}, "run_times": {"this_property": ["r²SCAN+SOC single point with band energies (7 atoms, 108 k-points, with a search for the band edges over many further k-points): 8 s on 16 vCPUs (Intel Xeon)."]}}